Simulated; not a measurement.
{"formula": "Y2Ni3RuAs4", "space_group": "P-4m2", "property": "relaxed structure and formation energy", "method": {"name": "r²SCAN", "program": "dft", "known_error": "On magnetic metals in our tests, it missed measured formation enthalpies by 0.08 eV per atom and volumes by 2% on average. Its competing phases and elements may have used any of our builds. Put on one zero, their energies agreed within 0.13 meV per atom in nine of ten, but about one magnetic run in fifty ended in another state."}, "notes": ["A learned potential took the relaxation's first steps, and DFT finished it. No distortion of lower symmetry was looked for, except any that an order of spins or orbitals brings, so the crystal may be unstable against one.", "The hull is built from a list of measured and predicted phases of these elements, in the same method. Most of those were relaxed by a learned potential and then loosely by DFT, which in a few left the potential's cell as it was.", "In our tests the cohesive energies of 22 transition metals missed by 0.4 eV per atom on average, and a compound carries its elements' errors in proportion.", "The states at the Fermi level are averaged over about 0.1 eV.", "A label such as Ni1 counts that element's sites, in the structure's order.", "Our list of phases has no other structure of this formula, so none was compared."], "caution": "Some of these results are doubtful; see the notes after them.", "structure": {"cell": {"a": 4.124, "c": 9.553}, "sites": [["Y", "2g", 0, 0.5, 0.2552], ["Ni", "1a", 0, 0, 0], ["Ni", "2g", 0, 0.5, 0.6193], ["Ru", "1b", 0.5, 0.5, 0], ["As", "1c", 0.5, 0.5, 0.5], ["As", "1d", 0, 0, 0.5], ["As", "2g", 0, 0.5, 0.8607]], "relaxed_in": "r²SCAN", "before_relaxation": {"source": "a calculated one from the Alexandria database", "space_group": "P-4m2", "cell": {"a": 4.129, "c": 9.739}, "sites": [["Y", "2g", 0, 0.5, 0.2538], ["Ni", "1a", 0, 0, 0], ["Ni", "2g", 0, 0.5, 0.6221], ["Ru", "1b", 0.5, 0.5, 0], ["As", "1c", 0.5, 0.5, 0.5], ["As", "1d", 0, 0, 0.5], ["As", "2g", 0, 0.5, 0.8603]]}}, "values": {"formation_energy_eV_per_atom": -0.81, "energy_above_hull_meV_per_atom": 82, "cohesive_energy_eV_per_atom": 4.81, "band_gap_eV": 0.0, "states_at_fermi_level_per_eV_per_atom": 0.24, "unenhanced_sommerfeld_coefficient_mJ_per_K2_per_mol_of_atoms": 0.56, "density_g_per_cm3": 7.71, "volume_Å3_per_atom": 16.25, "magnetic_order": "ferromagnetic", "kind_of_order_is_decided_in_this_method": false, "net_moment_μB_per_formula_unit": 0.59, "dimensions_of_bonding": 3, "is_polar": false, "nearest_neighbours_Å": {"Ni–As": 2.31, "Ru–As": 2.45, "Y–As": 3.12}, "neighbours": {"Y": "8 As at 3.12 Å, 6 Ni (4 at 3.15 and 2 at 3.19 Å) and 2 Ru at 3.19 Å [1 more As at 3.77 Å]", "Ni1": "4 As at 2.45 Å, 4 Ru at 2.92 Å and 4 Y at 3.19 Å [NiAs₄ tetrahedron, angles 107 to 114°]", "Ni2": "5 As (1 at 2.31 and 4 at 2.36 Å) and 4 Y at 3.15 Å [distorted NiAs₅ square pyramid]", "Ru": "4 As at 2.45 Å, 4 Ni at 2.92 Å and 4 Y at 3.19 Å [RuAs₄ tetrahedron, angles 107 to 114°]", "As1 and As2": "4 Ni at 2.36 Å and 4 Y at 3.12 Å", "As3": "3 Ni (1 at 2.31 and 2 at 2.45 Å), 2 Ru at 2.45 Å and 4 Y at 3.12 Å"}, "shortest_distances_of_other_pairs_Å": {"Ni–Ni": 3.7}, "lowest_mixture_of_other_formulas": [{"formula": "Y6Ni20As13", "space_group": "P-6", "share_of_atoms": 0.585, "formation_energy_eV_per_atom": -0.731, "structure_is_by_analogy": true}, {"formula": "YAs", "space_group": "Fm-3m", "share_of_atoms": 0.22, "formation_energy_eV_per_atom": -1.816, "structure_is_from": "the Materials Project"}, {"formula": "RuAs2", "space_group": "Pnnm", "share_of_atoms": 0.142, "formation_energy_eV_per_atom": -0.451, "structure_is_from": "the Materials Project"}, {"formula": "Ru", "share_of_atoms": 0.052}], "energy_above_that_mixture_meV_per_atom": 82}, "notes_on_the_results": {"notes": ["Through its 8 As, Y shares faces with 4 Y and 5 Ni, edges with 4 Y, 2 Ni and 2 Ru, and corners with 4 Y, 8 Ni and 4 Ru. Through its 4 As, Ni1 shares edges with 4 Y and 4 Ru, and corners with 8 Y and 8 Ni (Ni–As–Ni 114 to 123°). Through its 5 As, Ni2 shares faces with 5 Y, edges with 4 Ni, and corners with 4 Y, 6 Ni (Ni–As–Ni 122 to 123°) and 2 Ru. Through its 4 As, Ru shares edges with 4 Y and 4 Ni, and corners with 8 Y, 4 Ni and 4 Ru (Ru–As–Ru 114°).", "The formation energy is relative to hcp Y (ferromagnetic in r²SCAN, unlike the real metal; the moments lower that metal by about 40 meV per Y atom), ferromagnetic fcc Ni, hcp Ru and black As (not its usual form).", "The magnetic order is undecided, since the lowest states are too close to rank with confidence. DFT often gives a metal weak moments that the real one lacks, so this one's may not be real.", "Its electrons could fill whole bands, but these overlap the next by at least 1.29 eV."]}, "run_times": {"relaxation_and_ground_state": ["The learned potential PET-OMat, first guess at the structure, which DFT may not use (10 atoms): 8 s on 4 vCPUs (Intel Xeon).", "r²SCAN single point, 8 runs: from 17 s (10 atoms, 196 k-points, light settings) to 69 s (20 atoms, 98 k-points, spin-polarised, light settings) on 4 vCPUs (AMD EPYC), summing to 4.9 min.", "r²SCAN single point, 6 runs (spin-polarised): from 16 s (20 atoms, 108 k-points, light settings) to 71 s (40 atoms, 50 k-points, light settings) on 16 vCPUs, summing to 3.2 min.", "r²SCAN relaxation, 3 runs (spin-polarised): from 25 s (10 atoms, 256 k-points, 6 steps) to 93 s (20 atoms, 288 k-points, 5 steps) on 16 vCPUs, summing to 2.5 min.", "r²SCAN single point (10 atoms, 196 k-points, spin-polarised, light settings): 62 s on 4 vCPUs (AMD EPYC).", "r²SCAN single point, 2 runs (20 atoms, spin-polarised, light settings): 84 s (108 k-points) and 1.8 min (128 k-points) on 16 vCPUs (AMD EPYC).", "r²SCAN single point with band energies (10 atoms, 576 k-points, bands at 144 k-points, spin-polarised): 27 s on 16 vCPUs (AMD EPYC).", "Together these used 2.9 vCPU-hours."]}}